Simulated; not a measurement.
{"formula": "Ti7Cl16", "space_group": "P2_1/c", "property": "refractive index and optical absorption", "method": {"name": "r²SCAN+U by independent particles, moved to HSE06's gap, without excitons, local fields, phonons or spin–orbit coupling", "program": "dft", "known_error": "We have no test on magnets, and in our tests on 54 other crystals with direct gaps over 1.2 eV, it missed the refractive index measured below the gap by 3% on average."}, "notes": ["In a magnet one shift for all transitions is crude, and those within an ion's own shell, which colour many such crystals, are missing.", "HSE06 can hold up moments and open a false gap in a compound that is really a metal, as many with one d electron or a mixed valence are.", "The onsets share the error of HSE06's gap. In our tests on 44 magnetic insulators of 3d metals, HSE06 missed the measured gap, mostly an edge of absorption, by 0.7 eV on average, and was usually too wide.", "The remaining notes are on the crystal's structure and ground state.", "In our tests on five chlorides and bromides, the gap in r²SCAN with a U was up to 1.5 eV too narrow.", "r²SCAN+U can choose the wrong magnetic order, or give one to a crystal that really has none.", "With a U, an order of the d orbitals can distort a crystal far more than it really does."], "caution": "Some of these results are doubtful; see the notes after them.", "structure": {"cell": {"a": 7.342, "b": 14.758, "c": 12.471, "beta": 124.21}, "sites": [["Ti", "2a", 0, 0, 0], ["Ti", "4e", 0.0084, 0.1295, 0.7407], ["Ti", "4e", 0.01, 0.2412, 0.51], ["Ti", "4e", 0.4973, 0.6273, 0.7512], ["Cl", "4e", 0.223, 0.1304, 0.9899], ["Cl", "4e", 0.2268, 0.7481, 0.7388], ["Cl", "4e", 0.2305, 0.5097, 0.7467], ["Cl", "4e", 0.2317, 0.63, 0.4993], ["Cl", "4e", 0.2317, 0.6297, 0.9922], ["Cl", "4e", 0.2524, 0.2486, 0.2502], ["Cl", "4e", 0.2601, 0.1349, 0.509], ["Cl", "4e", 0.2647, 0.0152, 0.7634]], "relaxed_in": "r²SCAN+U (U = 1.4 eV on Ti)", "starting_structure": "a measured one from the Crystallography Open Database"}, "values": {"refractive_index_at_long_wavelengths": 2.08, "electronic_permittivity": 4.32, "refractive_index_at_589_nm": 1.68, "refractive_index_at_589_nm_by_polarisation": {"along c": 1.13, "along b": 1.81, "perpendicular to the bc plane": 1.98}, "birefringence_at_long_wavelengths": 0.409, "birefringence_at_589_nm": 0.851, "abbe_number": null, "onset_of_direct_absorption_at_1_per_μm_eV": 1.28, "onset_above_band_gap_eV": 0.2, "onset_of_direct_absorption_at_10_per_μm_eV": 1.28, "direct_absorption_at_589_nm_per_μm": 0.94, "efficiency_of_an_ideal_solar_cell_0.5_μm_thick_by_direct_absorption_percent": 21.8}, "ground_state": {"method": "r²SCAN+U", "program": "dft", "energy_above_hull_meV_per_atom": 13, "magnetic_order": "ferrimagnetic", "kind_of_order_is_decided_in_this_method": false}, "notes_on_the_results": {"notes": ["Every transition is moved up by 0.58 eV, which makes the least direct gap 1.28 eV, as in HSE06. The band gap in HSE06 is 1.08 eV, and without phonons nothing is absorbed between the two. The calculated cell is nearly 4 copies of a smaller one, whose bands it folds together, so the least direct gap here may be an indirect gap of that smaller cell.", "The transition across r²SCAN+U's least direct gap, at Γ in this cell's folded zone, is weak: its Kane energy 2|p|²/m is 0.06 eV, as a mean over polarisations. Several states lie at each end, and the Kane energy is summed over those at one end. No transition at that point up to 3.0 eV higher has a mean Kane energy of 1 eV. But absorption is strong just above that gap, so the transition across the least direct gap doesn't describe the edge.", "Some polarisation reaches 1 per μm at 1.28 eV, and at 2.43 eV all of them do, a spread of 1.15 eV. The first polarisation lies along c and the last at 6° from c, 5° apart. In between, the strongest absorption falls back to 0.71 per μm, at 2.00 eV.", "Up to 8 eV, the mean ε₂, smoothed by 0.1 eV, has peaks of 4.0 at 1.6 eV, 0.41 at 2.6 eV and 0.59 at 3.8 eV.", "Light of 589 nm lies above the direct gap, so the index there is the real part of a complex one, which we haven't tested and which can change fast with the wavelength. The mean index rises by 0.5773 from 656 to 486 nm, for an Abbe number of 1.2, which doesn't count, since the crystal absorbs at or near those wavelengths.", "Sunlight (AM1.5G) offers 44.7 mA/cm² above the band gap of 1.08 eV, of which a film 500 nm thick on a mirror, with no reflection at its front, absorbs 30.5 by direct transitions. With only the radiative loss of a perfect absorber with that gap, a film's efficiency would be 21.8%.", "The remaining notes are on the crystal's structure and ground state.", "Its volume ends 13% larger than in the measured structure from which it began, which is beyond the usual error.", "The crystal's relaxation began in space group Pnnm with 46 atoms in the primitive cell, and didn't keep that symmetry.", "The magnetic order is undecided, since the lowest states are too close to rank with confidence."]}, "run_times": {"this_property": ["HSE06 single point with band energies (46 atoms, 6 k-points, bands at 8 k-points, spin-polarised): 3.4 min on 32 vCPUs (AMD EPYC).", "r²SCAN+U single point with independent-particle optics (46 atoms, 48 k-points, 24-point k-mesh for the optics, 474 bands, k·p interpolation between the k-points, spin-polarised): 5.3 min on 16 vCPUs (AMD EPYC).", "r²SCAN+U single point with independent-particle optics (46 atoms, 48 k-points, 1 k-point for the optics, 137 empty bands, spin-polarised): 11 min on 16 vCPUs (AMD EPYC).", "Together these used 6.3 vCPU-hours."]}}